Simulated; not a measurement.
{"formula": "CsMn(CO3)2", "space_group": "P-1", "property": "orbital make-up of the electronic states", "method": {"name": "r²SCAN+U (U = 1.7 eV on Mn), with Löwdin's projections of the states", "program": "our DFT code", "known_error": "In our tests on eleven compounds of Cr to Ni, VASP's U, which acts on other orbitals than our DFT code's, gave the d states 1 to 9 points more of the valence edge, in one made the lowest empty state another band's, and moved the d states' centre up by up to 0.4 eV and the anion's p down by up to 0.6 in the five where those were compared, while another choice of orbitals often changes a share by 10 to 60% of itself."}, "notes": ["Our DFT code projects the states on free atoms' orbitals, made orthogonal by Löwdin's method, and our own script averages over energy, so counts and shares are approximate.", "A shell's centre is the mean energy of the middle 80% of its filled states, over all its element's atoms, and its marks are the means around their 10% and 90% points. Its count includes its share of the bonds, so a formally empty shell has one too.", "What a shell has below the lowest energy that is counted, as in the 2s bands of N, O and F, is left out, so its count can be short.", "Energies are from the valence-band top, and states are counted down to −12 eV, or −17 for Cs 5p. A shell may have gaps between its marks, so its centre is a mean and needn't be a level. Weight in a distant band can pull a mark far out, and the centre too.", "The U lowers the filled states of the shell that it acts on and raises the empty ones, so these figures depend on its size.", "The shares of the highest filled and the lowest empty state are means over any states that are degenerate with them. Those within 0.3 eV can differ, since a flatter band nearby can outweigh that state.", "The rest of the states lies in shells that aren't named, such as most elements' outer s, or in no orbital, as between the atoms. Most metals' empty p shells aren't projected on, so their neighbours' counts and shares take in part of that weight.", "The empty d shell of Cs isn't projected on, so the other atoms' shares take in part of that weight.", "These states are calculated without spin–orbit coupling, which would split Cs 5p.", "The remaining notes are on the crystal's structure and ground state.", "In our tests on oxides, the gap in r²SCAN with a U missed measured ones by 0.5 eV on average, and was about as often too wide as too narrow.", "r²SCAN+U can choose the wrong magnetic order, or give one to a crystal that really has none."], "caution": "The crystal's structure or ground state is in some doubt; see the notes after the results.", "values": {"filled_shells": {"Cs 5p": {"electrons_per_atom": 6.0, "centre_eV": -6.66, "lower_mark_eV": -7.3, "upper_mark_eV": -5.5}, "Mn 3d": {"electrons_per_atom": 4.9, "centre_eV": -3.48, "lower_mark_eV": -6.7, "upper_mark_eV": -1.0}, "C 2p": {"electrons_per_atom": 1.4, "centre_eV": -6.53, "lower_mark_eV": -7.5, "upper_mark_eV": -4.7}, "O 2p": {"electrons_per_atom": 4.8, "centre_eV": -3.67, "lower_mark_eV": -7.9, "upper_mark_eV": -0.9}}, "shares_within_0.3_eV_of_the_valence_band_top_percent": {"O 2p": 69, "Mn 3d": 27, "C 2p": 1, "the rest": 3}, "shares_within_0.3_eV_of_the_conduction_band_bottom_percent": {"Mn 3d": 52, "O 2p": 39, "C 2p": 2, "the rest": 6}, "shares_of_the_highest_filled_state_percent": {"O 2p": 71, "Mn 3d": 25, "C 2p": 1, "the rest": 3}, "shares_of_the_lowest_empty_state_percent": {"Mn 3d": 48, "O 2p": 42, "C 2p": 4, "the rest": 6}}, "structure": {"cell": {"a": 4.717, "b": 4.93, "c": 7.355, "alpha": 92.45, "beta": 106.38, "gamma": 118.21}, "sites": [["Cs", "1a", 0, 0, 0], ["Mn", "1g", 0, 0.5, 0.5], ["C", "2i", 0.4414, 0.2382, 0.6627], ["O", "2i", 0.201, 0.2956, 0.6679], ["O", "2i", 0.2767, 0.5287, 0.3429], ["O", "2i", 0.407, 0.9728, 0.6816]], "relaxed_in": "r²SCAN+U (U = 1.7 eV on Mn)", "starting_structure": "a guess, made by putting other elements into another crystal's structure, and relaxing or resizing it with learned potentials"}, "ground_state": {"method": "r²SCAN+U", "program": "our DFT code", "energy_above_hull_meV_per_atom": 0, "magnetic_order": "antiferromagnetic"}, "notes_on_the_results": {"notes": ["Cs 5p nowhere holds most of the states, so it has no band of its own.", "The remaining notes are on the crystal's structure and ground state.", "The electrons with a U may settle in several states, and this is the lowest that a search found in this cell."]}, "run_times": {"this_property": ["Our DFT code, r²SCAN+U single point with density of states (20 atoms, 72 k-points, 672-point k-mesh for the density of states, spin-polarised): 42 s on 16 vCPUs (AMD EPYC)."]}}